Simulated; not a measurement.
{"material": "amorphous La₆₀Zr₄₀ oxynitride with 10% N", "nominal_atomic_percent": {"La": 22.91, "N": 6.18, "O": 55.64, "Zr": 15.27}, "how_its_cells_were_made": "The learned potential PET-MAD-S 1.6 cooled 6 melts of about 98 atoms (starting temperature 3800 to 4300 K) at 86 to 250 K/ps, with its pressure corrected to DFT's, to 45% of their starting temperature, and then to 300 K in a few ps. VASP, in r²SCAN+rVV10 without spin, then relaxed each glass's atoms and volume at 0 K. Springs kept the hot anions from pairing. So fast a quench leaves more disorder than a real glass has, and the composition may really crystallise or unmix.", "cells": 6, "density": {"method": "The volume that VASP's r²SCAN+rVV10 gave after the learned potential's quench.", "known_error": "It was 4% from the measured density (root mean square) in 45 oxide glasses and dense films.", "g_per_cm3": 5.99}, "thermal_conductivity": {"method": "Calculated by the harmonic theory of Allen and Feldman, in r²SCAN+rVV10 without spin, by our plane-wave PAW DFT code. That relaxed each cell's atoms again at its volume, to 0.003 eV/Å, and found its force constants by perturbation theory, at 500 eV and Γ. They were interpolated to 4×4×4 wavevectors, with the long-ranged forces of the Born charges. A mode's diffusivity sums its couplings to the others by the heat flux, and we gave that sum's delta function a Gaussian's standard deviation of 0.89 to 0.95 meV, which is four spacings of the lower half of the modes. The modes have Bose–Einstein statistics, and the structure is frozen at every temperature. Anharmonicity, the long free paths of sound waves, any electrons' heat and a film's interfaces are left out.", "known_error": "It usually reads low, and it failed its check on films. For about 55 bulk oxide glasses at room temperature, it gave a median 0.8 of the measured value, and 0.65 to 1.1 for eight in ten. About a quarter of those were measured as diffusivities, which we multiplied by our own heat capacities. For 19 oxide and nitride films the median was 0.8 too, but that range was 0.5 to 1.6, and it predicted the changes between one laboratory's films no better than assuming none. In–Zn and In–Ga–Zn oxides read 0.45 to 0.75, and no oxide of Hf or Zr could be checked. Other temperatures are nearly unchecked, and the cold values can be much lower still, as Si₃N₄'s was at 100 K.", "numerical_tests": "In tests on three to fourteen oxide cells each, other k-points, a higher cutoff or HSE06 moved the value at 300 K by under 2%. Twice the atoms moved Al₂O₃'s by 2%, and SiO₂'s by −1 ± 8%. VASP's force constants, with our own sum, agreed within 3% in two cells.", "cautions": ["Some of these results are doubtful; see the notes after them."], "at_300_k_w_per_m_k": 0.776, "its_standard_error_over_the_cells": 0.02, "by_cell_at_300_k_w_per_m_k": {"1": 0.805, "2": 0.752, "3": 0.757, "4": 0.741, "5": 0.759, "6": 0.844}, "thermal_diffusivity_at_300_k_mm2_per_s": 0.352, "by_temperature_w_per_m_k": {"100 K": 0.421, "150 K": 0.567, "200 K": 0.666, "250 K": 0.732, "300 K": 0.776, "400 K": 0.828, "500 K": 0.856, "600 K": 0.872}, "notes_on_the_results": {"cautions": ["In cell 1, the Bragg reflections are near or over our limit for a glass, so there may be some crystalline order.", "In cell 2, some interpolated modes away from Γ are imaginary, and are left out."]}}, "minimum_thermal_conductivity": {"method": "Cahill and Pohl's formula, for comparison, with the speeds of sound from Voigt's averages of VASP's r²SCAN+rVV10 elastic constants. For those a learned potential proposed how the ions follow a strain.", "known_error": "For about 75 oxides and nitrides, the value at 300 K was a median 1.0 times the measured one, and 0.7 to 1.6 for eight in ten. Such cells' Young's moduli average about a fifth under the measured ones, so the speeds are probably a tenth low.", "longitudinal_and_transverse_speeds_km_per_s": [4.85, 2.47], "at_300_k_w_per_m_k": 0.8, "at_high_temperature_w_per_m_k": 0.88}, "thermodynamics": {"method": "Our harmonic sums over the same r²SCAN+rVV10 modes of our DFT code, at constant volume.", "known_error": "They weren't checked against measurements. They leave out anharmonicity, expansion, the glass transition and the configurational entropy.", "heat_capacity_j_per_g_k": {"100 K": 0.173, "150 K": 0.251, "200 K": 0.305, "250 K": 0.342, "300 K": 0.368, "400 K": 0.399, "500 K": 0.415, "600 K": 0.425}, "vibrational_entropy_at_300_k_j_per_k_and_mole_of_atoms": 23.6, "zero_point_energy_mev_per_atom": 56.1}, "vibrations": {"method": "Our sums over the same harmonic r²SCAN+rVV10 modes and Allen–Feldman diffusivities of our DFT code, with the cells pooled. A participation ratio is 1 where all atoms share a mode's energy equally.", "known_error": "They weren't checked against measurements. In four cells of various glasses, VASP's wavenumbers agreed within about 5 cm⁻¹ (root mean square). So small a cell describes the lowest band poorly, and overstates a localised mode's participation ratio.", "columns": ["per cent of the modes", "their mean diffusivity in mm²/s", "per cent of the conductivity at 300 K", "their mean participation ratio at Γ", "per cent of the infrared intensity at Γ, by the Born charges of every cell"], "by_wavenumber_per_cm": {"0 to 50": [2.6, 0.733, 6.6, 0.19, 0.2], "50 to 100": [10.2, 0.484, 16.9, 0.24, 1.4], "100 to 150": [11.6, 0.414, 16.2, 0.3, 3.9], "150 to 200": [10.1, 0.347, 11.5, 0.4, 8.2], "200 to 250": [10.1, 0.281, 9.0, 0.4, 11.2], "250 to 300": [9.9, 0.292, 8.7, 0.39, 16.9], "300 to 350": [8.9, 0.316, 8.0, 0.37, 18.8], "350 to 400": [7.9, 0.305, 6.4, 0.34, 11.3], "400 to 450": [6.9, 0.299, 5.1, 0.31, 9.0], "450 to 500": [5.9, 0.304, 4.1, 0.3, 7.0], "500 to 550": [5.2, 0.31, 3.4, 0.3, 5.7], "550 to 600": [3.7, 0.289, 2.1, 0.27, 2.9], "600 to 650": [2.3, 0.278, 1.1, 0.2, 1.3], "650 to 700": [2.6, 0.166, 0.7, 0.14, 1.2], "700 to 750": [1.5, 0.057, 0.1, 0.07, 0.6], "750 to 800": [0.5, 0.014, 0.0, 0.04, 0.3], "800 to 850": [0.1, 0.024, 0.0, 0.02, 0.1]}}, "dielectric_response": {"method": "Perturbation theory in r²SCAN+rVV10 by our DFT code, on a shifted 2×2×2 mesh, with the ions' part from the harmonic modes at Γ. One soft mode can dominate that part in a cell, so these are medians over every cell.", "known_error": "These weren't themselves checked against measurements. In 356 oxide cells both constants were a median 2% above those of a method in VASP, whose static constant erred by about 25% against measured oxides. That one was 1.6 to 1.8 times too high for five of nine films with much La or Zr, and only 0.4 to 0.6 of the four highest measured constants, those of Nb₂O₅, SrTa₂O₆, LaLuO₃ and a bismuth borate.", "electronic_dielectric_constant": 4.68, "static_dielectric_constant": 26.7, "mean_born_charges_e": {"La": 4.16, "N": -3.24, "O": -2.68, "Zr": 4.82}}, "notes_on_the_results": {"remarks": ["1 of the 6 melts showed Bragg peaks at first, and ended amorphous only when cooled again, faster."]}, "run_times": ["r²SCAN+rVV10 relaxation, perturbation theory with a field and Allen–Feldman sums in our DFT code, 6 runs (97 to 102 atoms): 604 to 711 s each on 16 vCPUs (AMD EPYC)."]}